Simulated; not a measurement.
{"formula": "C12H14N2O2S", "space_group": "P2_1", "property": "band gap", "method": {"name": "HSE06, without phonons or spin–orbit coupling, but for the values that name the coupling", "program": "dft", "known_error": "In our tests on crystals of molecules or rare-gas atoms, HSE06's gap was 2 to 4.6 eV narrower than our G₀W₀'s and 3.8 narrower than one measured band gap, though 0.3 above one edge of absorption."}, "notes": ["HSE06's band edges were sought on its k-mesh, at points where the ground state's bands lie at or near their edges, and where its own levels pointed to a narrower gap. So a place that symmetry doesn't fix is usually taken from those bands, and is only rough.", "Coordinates of k are in the reciprocal axes of the conventional cell."], "structure": {"cell": {"a": 6.531, "b": 4.697, "c": 17.979, "beta": 91.39}, "sites": [["C", "2a", 0.0344, 0.0068, 0.4021], ["C", "2a", 0.0601, 0.795, 0.349], ["C", "2a", 0.0842, 0.6528, 0.1295], ["C", "2a", 0.1527, 0.5, 0.0601], ["C", "2a", 0.2012, 0.0985, 0.4452], ["C", "2a", 0.2526, 0.6765, 0.338], ["C", "2a", 0.2791, 0.4425, 0.282], ["C", "2a", 0.2912, 0.7457, 0.1647], ["C", "2a", 0.3941, 0.9814, 0.4343], ["C", "2a", 0.4199, 0.7721, 0.3808], ["C", "2a", 0.4475, 0.9189, 0.8117], ["C", "2a", 0.4374, 0.7451, 0.0977], ["H", "2a", -0.0003, 0.5128, 0.1666], ["H", "2a", 0.0363, 0.4887, 0.0159], ["H", "2a", 0.0702, 0.2184, 0.6841], ["H", "2a", 0.1052, 0.4718, 0.8499], ["H", "2a", 0.1152, 0.6026, 0.5909], ["H", "2a", 0.1289, 0.3538, 0.2666], ["H", "2a", 0.1808, 0.2632, 0.4866], ["H", "2a", 0.2066, 0.2846, 0.0733], ["H", "2a", 0.2785, 0.9515, 0.1925], ["H", "2a", 0.2893, -0.013, 0.9087], ["H", "2a", 0.3731, 0.2716, 0.3057], ["H", "2a", 0.4301, 0.1795, 0.6278], ["H", "2a", 0.524, 0.0548, 0.4678], ["H", "2a", 0.4838, 0.4435, 0.9146], ["O", "2a", 0.0341, 0.3918, 0.8926], ["O", "2a", 0.3179, 0.6727, 0.034], ["N", "2a", 0.3805, 0.5348, 0.2151], ["N", "2a", 0.4175, 0.0246, 0.8803], ["S", "2a", 0.2953, 0.6837, 0.7658]], "relaxed_in": "r²SCAN+rVV10", "starting_structure": "a measured one from the Crystallography Open Database"}, "values": {"band_gap_eV": 4.69, "gap_type": "indirect", "valence_top_at": "zone-boundary point k = (0, 0.5, 0)", "conduction_bottom_at": "zone-boundary point k = (0.5, 0, 0)", "least_direct_gap_eV": 4.77, "least_direct_gap_at": "near k = (0.28, 0, 0.4)", "band_gap_with_spin_orbit_eV": 4.69}, "ground_state": {"method": "r²SCAN+rVV10", "program": "dft", "energy_above_hull_meV_per_atom": 193, "band_gap_eV": 3.83, "magnetic_order": "none"}, "notes_on_the_results": {"notes": ["Spin–orbit coupling doesn't change the gap in r²SCAN on this structure, and so is taken not to change HSE06's."]}, "run_times": {"this_property": ["HSE06 single point with band energies (62 atoms, 12 k-points, bands at 10 k-points): 68 s on 16 vCPUs (Intel Xeon).", "r²SCAN single point, 2 runs (62 atoms): 15 s (18 k-points) and 25 s (80 k-points) on 16 vCPUs (Intel Xeon).", "r²SCAN single point with band energies, 3 runs (62 atoms, 18 k-points): from 25 s (bands at 22 k-points) to 42 s (bands at 51 k-points) on 16 vCPUs (Intel Xeon), summing to 95 s.", "r²SCAN+SOC single point with band energies (62 atoms, 18 k-points, with a search for the band edges over many further k-points): 2.2 min on 16 vCPUs (Intel Xeon).", "Together these used 89 vCPU-minutes.", "Of these, the runs added for a study of the band edges with spin–orbit coupling (methods run: r²SCAN, r²SCAN+SOC) used 71 vCPU-minutes.", "A calculation may also rest on runs that weren't added for it."]}}